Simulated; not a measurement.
{"formula": "NbF5", "space_group": "C2/m", "property": "relaxed structure and ground state", "method": {"name": "optB88-vdW", "program": "VASP 6.6.1", "in_general": "The crystal is relaxed with density functional theory in VASP, a plane-wave PAW code, using optB88-vdW, a nonlocal van der Waals functional, with spin. DFT starts from a learned potential's guess (PET-MAD or PET-OMat) where that lies near the starting structure, and from the starting structure too where the guess goes far. A few collinear magnetic orders are tried wherever a moment survives, and the relaxation keeps the starting symmetry unless such an order lowers it. All this is at 0 K, for perfectly ordered crystals, without zero-point energy, spin–orbit coupling or a Hubbard U. VASP gives the energies, forces and stresses, and our own optimiser moves the atoms and the cell, with the stress corrected for the finite cutoff."}, "values": {"volume_Å3_per_atom": 14.06, "density_g_per_cm3": 3.7, "formation_energy_eV_per_atom": -3.264, "band_gap_eV": 4.9, "least_direct_gap_eV": 4.92, "magnetic_order": "none"}, "structure": {"cell": {"a": 9.511, "b": 14.365, "c": 4.988, "beta": 98.01}, "sites": [["Nb", "4g", 0, 0.2047, 0], ["Nb", "4i", 0.2618, 0, 0.7407], ["F", "4i", 0.1294, 0, 0.427], ["F", "4i", 0.3469, 0, 0.105], ["F", "8j", 0.1123, 0.187, 0.3358], ["F", "8j", 0.1204, 0.2895, 0.8714], ["F", "8j", 0.1228, 0.0962, 0.8785], ["F", "8j", 0.1297, 0.4028, 0.3584]], "relaxed_in": "optB88-vdW", "starting_structure": "a calculated one from the Materials Project", "before_relaxation": {"space_group": "C2/m", "cell": {"a": 9.51, "b": 14.378, "c": 4.941, "beta": 98.57}, "sites": [["Nb", "4g", 0, 0.2051, 0], ["Nb", "4i", 0.2626, 0, 0.7419], ["F", "4i", 0.1276, 0, 0.4227], ["F", "4i", 0.3468, 0, 0.1153], ["F", "8j", 0.1129, 0.1861, 0.3434], ["F", "8j", 0.122, 0.2904, 0.873], ["F", "8j", 0.1235, 0.0963, 0.8799], ["F", "8j", 0.1273, 0.4021, 0.3538]]}}, "notes_on_the_results": {"notes": ["Relaxed NbF₅: space group C2/m, 24 atoms in the primitive cell, 14.06 Å³ per atom, 3.70 g/cm³", "Neighbours: Nb1 and Nb2 have 6 F at 1.84 to 2.09 Å [NbF₆ octahedron, uneven bonds, angles 83 to 98°]. F1, F2, F3, F4 and F6 have 1 Nb at 1.84 to 1.88 Å. F5 has 2 Nb at 2.09 Å (173° apart).", "The strongest bonds, judged by their lengths, form separate Nb₄F₂₀ groups, and the shortest contact between those is F–F at 2.66 Å.", "Formation energy: −3.264 eV per atom, from bcc Nb (space group Im-3m) and F₂ molecules.", "Magnetism: no moments survive from a start with parallel spins.", "Band gap (optB88-vdW): 4.90 eV, indirect, from Γ to the zone-boundary point k = (0, 1, 0). The least direct gap is 4.92 eV, at a point near k = (0.17, 1, 0.23). Here k is in the reciprocal axes of the conventional cell."]}, "run_times": {"this_calculation": ["VASP, optB88-vdW single point (24 atoms, 16 k-points, spin-polarised, light settings): 2.4 min on 32 vCPUs (AMD EPYC).", "The learned potential PET-OMat, finite-difference Hessian to precondition DFT's relaxation, 2 runs (24 atoms): 11 to 13 s each on 4 vCPUs (AMD EPYC).", "VASP, optB88-vdW relaxation, 2 runs (24 atoms): 5.9 min (16 k-points, 7 steps) and 6.1 min (72 k-points, 3 steps) on 32 vCPUs.", "VASP, optB88-vdW single point with band energies (24 atoms, 36 k-points, bands at 149 k-points): 6.4 min on 32 vCPUs (Intel Xeon).", "Together these used 11 vCPU-hours."]}}